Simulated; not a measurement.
{"formula": "Mg14ZnSn", "space_group": "Amm2", "property": "optical response and colour of a metal", "method": {"name": "r²SCAN", "program": "dft", "known_error": "In our tests on 21 metals, its reflectance near 633 nm missed the measured one by 4 percentage points in the median, but by 19 to 28 in copper, TiN and AuAl₂, and in an earlier test by 38 in VN."}, "notes": ["The spectrum is that of independent particles, without local fields or spin–orbit coupling. The free electrons' damping isn't calculated, but taken as 0.1 eV. The transitions between bands are smeared by 0.1 eV, and their lifetimes, which would smooth peaks and dips, are left out.", "A reflectance is a flat surface's at normal incidence, and the colour is that of its mirror reflection in daylight. They and ε are means over polarisations. The film is free-standing and has that mean ε, and the sunlight is AM1.5G. The sphere is far smaller than the wavelength, and a value for a range is a mean over photon energy.", "The lowest plasmon is taken as the first energy at which ε₁ rises through zero with an ε₂ under 2, or under 5 if that zero is sharp. The strongest peak of energy loss can lie far higher. Over 8 eV ε₁ often grazes zero, so the plasmon can be many eV wide, and another zero could have counted. Its energy hasn't been tested against measurement."], "caution": "The crystal's structure or ground state is in some doubt; see the notes after the results.", "values": {"unscreened_plasma_energy_of_free_electrons_eV": 5.56, "least_unscreened_plasma_energy_over_polarisations_eV": 5.42, "polarisation_of_plasmon_and_onset": "none, as they are those of the mean ε", "lowest_plasmon_eV": 11.36, "interband_onset_eV": null, "reflectance_percent": {"450 nm": 89, "550 nm": 88, "633 nm": 88, "650 nm": 88}, "permittivity_at_633_nm": {"ε1": -33, "ε2": 14}, "interband_ε2": {"0.5 eV": 184, "0.75 eV": 124, "1 eV": 75, "1.25 eV": 47, "1.5 eV": 28, "2 eV": 13, "3 eV": 3.4, "5 eV": 0.69}, "plasmonic_quality_−ε1/ε2_at_633_nm": 2.4, "colour_CIELAB": {"L*": 95, "a*": 0, "b*": 0, "C*": 0}, "sunlight_absorbed_by_an_opaque_piece_percent": 12, "daylight_through_a_10_nm_film_percent": 20, "width_of_hyperbolic_range_eV": 0.0, "absorption_of_a_small_sphere_in_water_um2_per_um3": {"400 to 700 nm": 5.2, "700 to 1350 nm": 1.3}, "mean_interband_ε2_from_800_to_2500_nm": 84}, "structure": {"cell": {"a": 10.166, "b": 6.378, "c": 10.849}, "sites": [["Mg", "2a", 0, 0, 0], ["Mg", "2a", 0, 0, 0.4992], ["Mg", "4c", 0.2484, 0, 0.6698], ["Mg", "4c", 0.2539, 0, 0.168], ["Mg", "4d", 0, 0.2491, 0.2515], ["Mg", "4e", 0.5, 0.2497, 0.7483], ["Mg", "8f", 0.2581, 0.2448, 0.9203], ["Zn", "2b", 0.5, 0, 0.0061], ["Sn", "2b", 0.5, 0, 0.5015]], "relaxed_in": "r²SCAN", "starting_structure": "a calculated one from the Alexandria database"}, "ground_state": {"method": "r²SCAN", "program": "dft", "energy_above_hull_meV_per_atom": 55, "magnetic_order": "none"}, "notes_on_the_results": {"notes": ["The free electrons' plasma energy is 5.56 eV (5.4 along a, 5.7 along b and 5.6 along c). With the transitions between bands, the lowest plasmon lies at 11.36 eV, where the mean ε₁ rises through zero and ε₂, with the free electrons' part, is 0.10.", "The mean ε₂ of the transitions between bands is already over 1 at 0.3 eV, the lowest energy that is looked at, so no onset is given. But it falls under 1 higher up. Counting only energies below 5 eV, it stays there longest from 4.47 eV, and that stretch lasts up to 20 eV, as far as is looked. A clear window, in which it stays under 1 just above the plasmon, is looked for only where the plasmon lies under 5 eV.", "The absorption of a small sphere of it in water has no strong, clear peak between 0.5 and 5 eV, but rises to 274 μm² per μm³ by 5 eV. The sphere's plasmon needs ε₁ near −3.5 and a small ε₂.", "The remaining notes are on the crystal's structure and ground state.", "Another structure of this formula, one from the Materials Project in space group P-6m2, lies 8 meV per atom below the crystal."]}, "run_times": {"this_property": ["r²SCAN single point with independent-particle optics (16 atoms, 180 k-points, 189 bands, k·p interpolation between the k-points): 61 s on 16 vCPUs (AMD EPYC)."]}}